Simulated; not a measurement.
{"formula": "FeCoGaAl", "space_group": "Pmmm", "property": "electric field gradients and quadrupole couplings", "method": {"name": "r²SCAN", "program": "dft", "known_error": "In our tests on 74 crystals, none a known magnet or with a U, 83 quadrupole couplings lay typically 10% from the measured ones, but small ones can be far off, and in four salts with nearly degenerate d orbitals Fe's Mössbauer splittings were mostly 1.6 to 3 times too large."}, "notes": ["The gradients are for atoms at rest. Vzz is the tensor's principal value of largest size. A coupling is the size of eQVzz/h, for the isotope's tabulated quadrupole moment Q (Stone, IAEA, INDC(NDS)-0833, 2021).", "The gradients are those of the magnetic state, whose order, uneven filling of the orbitals or slight distortion can give a site a gradient or an asymmetry that the structure's symmetry forbids. Where it makes a site's atoms differ, the largest is given. An NQR line leaves out the hyperfine field of that order, which would split it.", "The remaining notes are on the crystal's structure and ground state.", "r²SCAN puts the magnetic metals Cr, Fe and Co too low in energy beside many of their compounds, so one that has been made can seem unstable, most of all where that element is among its competing phases.", "r²SCAN can give a metal moments that are too large, or that the real one lacks, and can choose the wrong order."], "caution": "Some of these results are doubtful; see the notes after them.", "structure": {"cell": {"a": 2.943, "b": 4.062, "c": 4.007}, "sites": [["Fe", "1a", 0, 0, 0], ["Co", "1g", 0, 0.5, 0.5], ["Ga", "1f", 0.5, 0.5, 0], ["Al", "1d", 0.5, 0, 0.5]], "relaxed_in": "r²SCAN", "starting_structure": "a calculated one from the Alexandria database"}, "values": {"sites": {"Fe": {"Vzz_1e21_V_per_m2": -3.12, "asymmetry": 0.39}, "Co": {"Vzz_1e21_V_per_m2": 2.17, "asymmetry": 0.62, "isotope": "59Co", "quadrupole_coupling_size_MHz": 22.0, "highest_NQR_line_MHz": 4.53}, "Ga": {"Vzz_1e21_V_per_m2": -2.11, "asymmetry": 0.8, "isotope": "69Ga", "quadrupole_coupling_size_MHz": 8.73, "highest_NQR_line_MHz": 4.81}, "Al": {"Vzz_1e21_V_per_m2": 0.88, "asymmetry": 0.96, "Vzz_axis": "along b", "isotope": "27Al", "quadrupole_coupling_size_MHz": 3.13, "highest_NQR_line_MHz": 0.833}}}, "ground_state": {"method": "r²SCAN", "program": "dft", "energy_above_hull_meV_per_atom": 119, "magnetic_order": "ferrimagnetic"}, "notes_on_the_results": {"notes": ["By Löwdin's projections, Al's p orbital along the axis of Vzz holds 0.77 electrons, and the two across it 0.81 each on average. These counts move charge from anions to cations, so they compare only between sites with like neighbours, and to about 0.03 electron. In our tests an imbalance of under 0.2 electron followed the gradient poorly.", "At Fe, Co and Ga, a coarser mesh of k-points may change the gradient by up to a quarter, or by 0.04 × 10²¹ V/m² where it is small.", "Where the asymmetry is near 1, Vzz's sign and axis say little."]}, "run_times": {"this_property": ["r²SCAN single point with electric field gradients, 2 runs (4 atoms, spin-polarised): 61 s (8,100 k-points) and 2.6 min (20,520 k-points) on 16 vCPUs (AMD EPYC).", "r²SCAN single point (4 atoms, 4,224 k-points, spin-polarised): 33 s on 16 vCPUs (AMD EPYC).", "Together these used 66 vCPU-minutes."]}}